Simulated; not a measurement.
{"formula": "KBeP", "space_group": "Pnma", "property": "Bader charges", "method": {"name": "r²SCAN, with Bader's analysis of the density", "program": "our DFT code", "known_error": "In our tests on over 100 crystals, our DFT code's and VASP's mean charges of an element differed by 0.01 e in the median, and by about 0.3 e at most, in perchlorates, where our DFT code's match a calculation with all the electrons."}, "notes": ["A Bader charge is not an oxidation state: in a salt it's usually smaller, and in an alloy it also counts how the atoms share the space.", "Our own script averages the atoms' charges, and gives any maximum of the density on a bond between two like atoms of a non-metal or metalloid to those atoms.", "The remaining notes are on the crystal's structure and ground state.", "The gap in r²SCAN is typically 20 to 30% too narrow, by our tests."], "values": {"mean_charges_e": {"K": 0.79, "Be": 1.6, "P": -2.39}, "mean_basin_volumes_Å3": {"K": 22.1, "Be": 2.7, "P": 43.1}}, "structure": {"cell": {"a": 6.022, "b": 3.714, "c": 12.156}, "sites": [["K", "4c", 0.0941, 0.25, 0.161], ["Be", "4c", 0.066, 0.25, 0.4651], ["P", "4c", 0.3557, 0.25, 0.892]], "relaxed_in": "r²SCAN", "starting_structure": "a calculated one from the Open Quantum Materials Database"}, "ground_state": {"method": "r²SCAN", "program": "our DFT code", "energy_above_hull_meV_per_atom": 0, "magnetic_order": "none"}, "run_times": {"this_property": ["Our DFT code, r²SCAN single point with Bader charges (12 atoms, 162 k-points): 22 s on 4 vCPUs (Intel Xeon)."]}}